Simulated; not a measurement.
{"formula": "Sr2La2MgMnO8", "space_group": "Pmm2", "property": "Bader charges", "method": {"name": "r²SCAN+U (U = 1.7 eV on Mn), with Bader's analysis of the density", "program": "our DFT code", "known_error": "In our tests on over 100 crystals, our DFT code's and VASP's mean charges of an element differed by 0.01 e in the median, and by about 0.3 e at most, in perchlorates, where our DFT code's match a calculation with all the electrons."}, "notes": ["Sites are numbered by element in the order of the structure's list, and are given only where an element's atoms differ by 0.05 e or more.", "A Bader charge is not an oxidation state: in a salt it's usually smaller, and in an alloy it also counts how the atoms share the space.", "Our own script averages the atoms' charges, and gives any maximum of the density on a bond between two like atoms of a non-metal or metalloid to those atoms.", "The remaining notes are on the crystal's structure and ground state.", "In our tests on oxides, the gap in r²SCAN with a U missed measured ones by 0.5 eV on average, and was about as often too wide as too narrow.", "r²SCAN+U can choose the wrong magnetic order, or give one to a crystal that really has none."], "structure": {"cell": {"a": 5.441, "b": 5.442, "c": 12.533}, "sites": [["Sr", "1a", 0, 0, 0], ["Sr", "1a", 0, 0, 0.2821], ["Sr", "1b", 0, 0.5, 0.4975], ["Sr", "1c", 0.5, 0, 0.7846], ["La", "1b", 0, 0.5, 0.7786], ["La", "1c", 0.5, 0, 0.5031], ["La", "1d", 0.5, 0.5, -0.0001], ["La", "1d", 0.5, 0.5, 0.2816], ["Mg", "1c", 0.5, 0, 0.1391], ["Mg", "1d", 0.5, 0.5, 0.6413], ["Mn", "1a", 0, 0, 0.6413], ["Mn", "1b", 0, 0.5, 0.1435], ["O", "1a", 0, 0, 0.4837], ["O", "1a", 0, 0, 0.7979], ["O", "1b", 0, 0.5, 0.2978], ["O", "1b", 0, 0.5, 0.9757], ["O", "1c", 0.5, 0, 0.3179], ["O", "1c", 0.5, 0, 0.9748], ["O", "1d", 0.5, 0.5, 0.4672], ["O", "1d", 0.5, 0.5, 0.8144], ["O", "4i", 0.2408, 0.2446, 0.6413], ["O", "4i", 0.2459, 0.263, 0.1424]], "relaxed_in": "r²SCAN+U (U = 1.7 eV on Mn)", "starting_structure": "a calculated one from the Materials Project"}, "values": {"mean_charges_e": {"Sr": 1.58, "La": 2.1, "Mg": 1.75, "Mn": 1.98, "O": -1.39}, "charges_of_unlike_sites_e": {"O1": -1.35, "O2": -1.34, "O3": -1.32, "O4": -1.37, "O5": -1.46, "O6": -1.52, "O7": -1.47, "O8": -1.47, "O9": -1.36, "O10": -1.36}, "mean_basin_volumes_Å3": {"Sr": 15.9, "La": 18.2, "Mg": 4.3, "Mn": 6.4, "O": 13.3}}, "ground_state": {"method": "r²SCAN+U", "program": "our DFT code", "energy_above_hull_meV_per_atom": 0, "magnetic_order": "antiferromagnetic"}, "run_times": {"this_property": ["Our DFT code, r²SCAN+U single point with Bader charges (56 atoms, 72 k-points, spin-polarised): 2.5 min on 16 vCPUs (AMD EPYC)."]}}